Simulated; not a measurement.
{"formula": "HfTaCu2Ge4", "space_group": "P4mm", "property": "electric field gradients and quadrupole couplings", "method": {"name": "r²SCAN", "program": "dft", "known_error": "In our tests on 74 crystals, 83 quadrupole couplings of various elements lay typically 10% from the measured ones, and within 25% four times in five, though small ones can be far off."}, "notes": ["The gradients are for atoms at rest. Vzz is the tensor's principal value of largest size. A coupling is the size of eQVzz/h, for the isotope's tabulated quadrupole moment Q (Stone, IAEA, INDC(NDS)-0833, 2021). A site's number counts its element's sites in the structure's order.", "Spin–orbit coupling is left out, which can move the gradients at and beside Hf and Ta. In our tests it moved some heavy elements' by next to nothing, and Bi's in Bi₂Se₃ by over half."], "caution": "Some of these results are doubtful; see the notes after them.", "values": {"sites": {"Hf": {"Vzz_1e21_V_per_m2": 1.9, "asymmetry": 0.0, "isotope": "177Hf", "quadrupole_coupling_size_MHz": 155, "highest_NQR_line_MHz": 33.1}, "Ta": {"Vzz_1e21_V_per_m2": -8.83, "asymmetry": 0.0, "isotope": "181Ta", "quadrupole_coupling_size_MHz": 677, "highest_NQR_line_MHz": 145}, "Cu": {"Vzz_1e21_V_per_m2": 1.91, "asymmetry": 0.01, "Vzz_axis": "along c", "isotope": "63Cu", "quadrupole_coupling_size_MHz": 10.2, "highest_NQR_line_MHz": 5.09}, "Ge1": {"Vzz_1e21_V_per_m2": 7.54, "asymmetry": 0.0, "isotope": "73Ge", "quadrupole_coupling_size_MHz": 35.7, "highest_NQR_line_MHz": 5.95}, "Ge2": {"Vzz_1e21_V_per_m2": 12.1, "asymmetry": 0.0, "isotope": "73Ge", "quadrupole_coupling_size_MHz": 57.3, "highest_NQR_line_MHz": 9.54}, "Ge3": {"Vzz_1e21_V_per_m2": -12.0, "asymmetry": 0.07, "isotope": "73Ge", "quadrupole_coupling_size_MHz": 56.8, "highest_NQR_line_MHz": 9.47}}}, "structure": {"cell": {"a": 3.705, "c": 9.067}, "sites": [["Hf", "1a", 0, 0, 0], ["Ta", "1b", 0.5, 0.5, 0.4637], ["Cu", "2c", 0.5, 0, 0.7299], ["Ge", "1a", 0, 0, 0.5522], ["Ge", "1b", 0.5, 0.5, 0.9095], ["Ge", "2c", 0.5, 0, 0.2383]], "relaxed_in": "r²SCAN", "starting_structure": "a calculated one from the Open Quantum Materials Database"}, "ground_state": {"method": "r²SCAN", "program": "dft", "energy_above_hull_meV_per_atom": 3, "magnetic_order": "none"}, "notes_on_the_results": {"notes": ["By Löwdin's projections, Cu's d orbitals hold 9.71 electrons, and dxy + dx²−y² − (dxz + dyz)/2 − dz² is +0.03, with z along the axis of Vzz. These counts move charge from anions to cations, so they compare only between sites with like neighbours, and to about 0.03 electron. A positive imbalance makes Vzz more positive, but uneven p orbitals, which aren't counted, often outweigh it.", "At Hf, Ta, Ge1, Ge2 and Ge3, a coarser mesh of k-points may change the gradient by up to a quarter, or by 0.04 × 10²¹ V/m² where it is small."]}, "run_times": {"this_property": ["r²SCAN single point with electric field gradients (8 atoms, 3,072 k-points): 31 s on 16 vCPUs (AMD EPYC).", "r²SCAN single point with electric field gradients (8 atoms, 1,440 k-points): 65 s on 4 vCPUs (AMD EPYC).", "r²SCAN single point (8 atoms, 726 k-points): 39 s on 4 vCPUs (AMD EPYC).", "Together these used 15 vCPU-minutes."]}}